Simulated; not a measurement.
{"formula": "Sr2Ga2Al3", "space_group": "C2/m", "property": "orbital make-up of the electronic states", "method": {"name": "r²SCAN, with Löwdin's projections of the states", "program": "our DFT code", "known_error": "In our tests on 61 crystals, our DFT code and VASP agreed within 0.05 eV on a centre and 1 point on a share nine times in ten, but another choice of orbitals often changes a share by 10 to 60% of itself, and typically moves a centre by 0.1 eV, or by 0.3 for an early metal's d and 0.7 for a metal's p."}, "notes": ["Our DFT code projects the states on free atoms' orbitals, made orthogonal by Löwdin's method, and our own script averages over energy, so counts and shares are approximate.", "A shell's centre is the mean energy of the middle 80% of its filled states, over all its element's atoms, and its marks are the means around their 10% and 90% points. Its count includes its share of the bonds, so a formally empty shell has one too.", "Energies are from the Fermi level, and states are counted down to −17 eV. A shell may have gaps between its marks, so its centre is a mean and needn't be a level. Weight in a distant band can pull a mark far out, and the centre too.", "Densities of states are of both spins, and are converged to about 5%, except beside narrow peaks and in dips. Those at the Fermi level are averaged over about 0.1 eV, so beside a steep edge they take in its tail.", "The rest of the states lies in shells that aren't named, such as most elements' outer s, or in no orbital, as between the atoms. Most metals' empty p shells aren't projected on, so their neighbours' counts and shares take in part of that weight.", "The empty d shell of Sr is projected on for the shares, and not for the counts.", "The d shell of Sr is wide enough to take in part of the neighbours' states, so its weight at the Fermi level can be too high."], "structure": {"cell": {"a": 12.134, "b": 4.231, "c": 7.048, "beta": 102.26}, "sites": [["Sr", "4i", 0.3297, 0, 0.2595], ["Ga", "4i", 0.3847, 0, 0.8034], ["Al", "2a", 0, 0, 0], ["Al", "4i", 0.0635, 0, 0.3751]], "relaxed_in": "r²SCAN", "starting_structure": "a calculated one from the Alexandria database"}, "values": {"filled_shells": {"Ga 4s": {"electrons_per_atom": 1.3, "centre_eV": -5.93, "lower_mark_eV": -8.7, "upper_mark_eV": -1.8}, "Ga 4p": {"electrons_per_atom": 2.6, "centre_eV": -2.12, "lower_mark_eV": -6.0, "upper_mark_eV": -0.4}, "Al 3p": {"electrons_per_atom": 2.4, "centre_eV": -2.75, "lower_mark_eV": -7.1, "upper_mark_eV": -0.5}}, "states_at_the_fermi_level_per_eV_per_atom": 0.4, "mean_states_per_eV_per_atom_in_ranges_from_the_fermi_level": {"−1.5 to 0 eV": 0.54, "−0.3 to 0 eV": 0.43, "0 to 0.3 eV": 0.35, "0 to 1.5 eV": 0.34}, "shares_at_the_fermi_level_percent": {"Al 3p": 33, "Sr 4d": 31, "Ga 4p": 28, "Ga 4s": 1, "the rest": 6}, "states_at_the_fermi_level_per_eV_per_atom_of_its_element": {"Sr 4d": 0.44, "Ga 4s": 0.02, "Ga 4p": 0.39, "Al 3p": 0.31}}, "ground_state": {"method": "r²SCAN", "program": "our DFT code", "energy_above_hull_meV_per_atom": 89, "magnetic_order": "none"}, "notes_on_the_results": {"notes": ["Within 1.5 eV of the Fermi level the density of states, per eV and atom and averaged over about 0.1 eV, is highest (0.61) at −1.20 eV. Within 1.5 eV of the Fermi level it is lowest (0.31) at +1.10 eV."]}, "run_times": {"this_property": ["Our DFT code, r²SCAN single point with density of states, 2 runs (7 atoms, 405 k-points, 2,890-point k-mesh for the density of states): 38 s each on 16 vCPUs (AMD EPYC).", "Of these, the runs added for the analysis of the shells (methods run: r²SCAN) used 10 vCPU-minutes.", "Of these, the runs added for the analysis of the Fermi level (methods run: r²SCAN) used 10 vCPU-minutes.", "A calculation may also rest on runs that weren't added for it."]}}